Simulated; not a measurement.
{"formula": "KBeAlH6", "space_group": "P312", "property": "effective masses", "method": {"name": "r²SCAN without spin–orbit coupling or phonons, as the bare bands' conductivity masses, averaged over each edge's carriers at 300 K", "program": "The DFT code and BoltzTraP2 26.3.1", "known_error": "In our tests against HSE06 with spin–orbit coupling, r²SCAN's mean masses were 8% off for the electrons of 12 semiconductors and 13% off for the holes of nine, which were mostly too light."}, "notes": ["A carrier's mass is the harmonic mean over directions.", "The distance to the next band is the least at one k-point, among the states within 0.1 eV of the edge.", "The remaining notes are on the crystal's structure and ground state.", "The gap in r²SCAN is typically 20 to 30% too narrow, by our tests."], "structure": {"cell": {"a": 4.402, "c": 5.696}, "sites": [["K", "1a", 0, 0, 0], ["Be", "1d", "1/3", "2/3", 0.5], ["Al", "1f", "2/3", "1/3", 0.5], ["H", "6l", 0.0163, 0.3795, 0.6648]], "relaxed_in": "r²SCAN", "starting_structure": "a calculated one from the Alexandria database"}, "values": {"electron_mass_mₑ": 0.56, "electron_masses_by_direction_mₑ": {"in the ab plane": 0.82, "along c": 0.34}, "electron_density_of_states_mass_mₑ": 0.61, "effective_density_of_conduction_states_at_300_K_per_cm3": 1.2e+19, "conduction_bottom_at": "Γ", "distance_to_the_next_conduction_band_eV": 1.64, "hole_mass_mₑ": 2.8, "hole_masses_by_direction_mₑ": {"in the ab plane": 2.7, "along c": 3.0}, "hole_density_of_states_mass_mₑ": 6.5, "effective_density_of_valence_states_at_300_K_per_cm3": 4.2e+20, "valence_top_at": "Γ", "distance_to_the_next_valence_band_eV": 0.0}, "ground_state": {"method": "r²SCAN", "program": "dft", "energy_above_hull_meV_per_atom": 64, "magnetic_order": "none"}, "notes_on_the_results": {"notes": ["Two bands meet at the valence top, to within 5 meV."]}, "run_times": {"this_property": ["r²SCAN single point with band energies, 4 runs (9 atoms, 100 k-points): from 5 s (bands at 1 k-point) to 12 s (bands at 259 k-points) on 4 vCPUs (Intel Xeon), summing to 31 s.", "r²SCAN single point with band energies, 3 runs (9 atoms, 100 k-points): from 6 s (bands at 274 k-points) to 9 s (bands at 320 k-points) on 16 vCPUs (Intel Xeon), summing to 23 s.", "BoltzTraP2, band interpolation and Boltzmann transport (9 atoms, 3 bands, 638 irreducible k-points): 38 s on 4 vCPUs (Intel Xeon).", "Together these used 11 vCPU-minutes."]}}